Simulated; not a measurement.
{"formula": "Ag4ZnCl6", "space_group": "Cc", "property": "Bader charges", "method": {"name": "r²SCAN+rVV10, with Bader's analysis of the density", "program": "our DFT code", "known_error": "In our tests on over 100 crystals, our DFT code's and VASP's mean charges of an element differed by 0.01 e in the median, and by about 0.3 e at most, in perchlorates, where our DFT code's match a calculation with all the electrons."}, "notes": ["A Bader charge is not an oxidation state: in a salt it's usually smaller, and in an alloy it also counts how the atoms share the space.", "Our own script averages the atoms' charges, and gives any maximum of the density on a bond between two like atoms of a non-metal or metalloid to those atoms.", "The remaining notes are on the crystal's structure and ground state.", "r²SCAN+rVV10 puts Cu's and Ag's filled d levels too high, so such a compound's gap is typically 1 to 2 eV too narrow, and can close."], "caution": "The crystal's structure or ground state is in some doubt; see the notes after the results.", "values": {"mean_charges_e": {"Ag": 0.6, "Zn": 1.15, "Cl": -0.59}, "mean_basin_volumes_Å3": {"Ag": 21.4, "Zn": 11.6, "Cl": 26.7}}, "structure": {"cell": {"a": 12.082, "b": 7.107, "c": 12.525, "beta": 106.99}, "sites": [["Ag", "4a", 0, 0.0548, 0], ["Ag", "4a", 0.1511, 0.2911, 0.337], ["Ag", "4a", 0.3017, 0.3294, 0.6965], ["Ag", "4a", 0.3539, 0.1183, 1.0276], ["Zn", "4a", 0.0629, 0.2365, 0.762], ["Cl", "4a", 0.0896, 0.493, 0.6626], ["Cl", "4a", 0.1524, -0.003, 0.1962], ["Cl", "4a", 0.1488, 0.2865, 0.9438], ["Cl", "4a", 0.3244, 0.2425, 0.5049], ["Cl", "4a", 0.3713, 0.3046, 0.2166], ["Cl", "4a", 0.453, 0.2527, 0.883]], "relaxed_in": "r²SCAN+rVV10", "starting_structure": "a calculated one from the Alexandria database"}, "ground_state": {"method": "r²SCAN+rVV10", "program": "our DFT code", "energy_above_hull_meV_per_atom": 41, "magnetic_order": "none"}, "notes_on_the_results": {"notes": ["The remaining notes are on the crystal's structure and ground state.", "The crystal's relaxation moved far from the starting structure."]}, "run_times": {"this_property": ["Our DFT code, r²SCAN+rVV10 single point with Bader charges (22 atoms, 72 k-points): 40 s on 16 vCPUs (Intel Xeon)."]}}